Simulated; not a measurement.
{"formula": "Rb2KAlH6", "space_group": "Fm-3m", "property": "refractive index and optical absorption", "method": {"name": "r²SCAN by independent particles, moved to HSE06's gap, without excitons, local fields, phonons or spin–orbit coupling", "program": "dft", "known_error": "In our tests on 54 crystals with direct gaps over 1.2 eV, it missed the refractive index measured below the gap by 3% on average, while Abbe numbers were about a quarter too high, and absorption near the edge was often only half the measured."}, "notes": ["The onsets share the error of HSE06's gap. In our tests on 150 semiconductors to which it gave 1 to 4 eV, HSE06 missed the measured gap by 0.3 eV on average, and was up to about 1 eV too narrow in ionic ones.", "The remaining notes are on the crystal's structure and ground state.", "The gap in r²SCAN is typically 20 to 30% too narrow, by our tests."], "structure": {"cell": {"a": 8.617}, "sites": [["Rb", "8c", 0.25, 0.25, 0.25], ["K", "4a", 0, 0, 0], ["Al", "4b", 0.5, 0.5, 0.5], ["H", "24e", 0.2949, 0, 0]], "relaxed_in": "r²SCAN", "starting_structure": "a calculated one from the Alexandria database"}, "values": {"refractive_index_at_long_wavelengths": 1.71, "electronic_permittivity": 2.92, "refractive_index_at_589_nm": 1.75, "abbe_number": 27, "onset_of_direct_absorption_at_1_per_μm_eV": 4.85, "onset_above_band_gap_eV": 0.87, "onset_of_direct_absorption_at_10_per_μm_eV": 5.81, "direct_absorption_at_589_nm_per_μm": 0, "efficiency_of_an_ideal_solar_cell_0.5_μm_thick_by_direct_absorption_percent": 0.0}, "ground_state": {"method": "r²SCAN", "program": "dft", "energy_above_hull_meV_per_atom": 0, "magnetic_order": "none"}, "notes_on_the_results": {"notes": ["Every transition is moved up by 0.53 eV, which makes the least direct gap 4.37 eV, as in HSE06. The band gap in HSE06 is 3.98 eV, and without phonons nothing is absorbed between the two.", "The transition across r²SCAN's least direct gap, at X, is forbidden or nearly so: its Kane energy 2|p|²/m is under 0.01 eV. The first transition at that point whose mean Kane energy is 1 eV or more lies 1.84 eV higher.", "Direct absorption that is under 1 per μm, but can still matter in a thick piece, begins at the least direct gap of 4.37 eV.", "Up to 11 eV, the mean ε₂, smoothed by 0.1 eV, has peaks of 0.42 at 5.3 eV and 7.1 at 7.3 eV."]}, "run_times": {"this_property": ["HSE06 single point with band energies (10 atoms, 3×3×3 k-mesh, bands at 3 k-points): 6 s on 16 vCPUs (AMD EPYC).", "r²SCAN single point with independent-particle optics (10 atoms, 5×5×5 k-mesh, 52 bands, k·p interpolation between the k-points): 8 s on 4 vCPUs (AMD EPYC).", "r²SCAN single point with independent-particle optics (10 atoms, 5×5×5 k-mesh, 1 k-point for the optics, 19 empty bands): 3 s on 4 vCPUs (AMD EPYC).", "Together these used 2.3 vCPU-minutes."]}}